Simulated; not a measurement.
{"kind": "a ferroelectric domain wall in a random alloy", "material": "Ga₀.₆₈₅Sc₀.₃₁₅N", "phase": "wurtzite (P6₃mc), whose non-polar parent has flat hexagonal layers. That phase is assumed, and needn't be the stable one, nor switch in practice", "condition": "on its own relaxed lattice", "wall": "180° wall on (10-10), the zigzag inversion boundary IDB*", "method": "Plane-wave PAW DFT at 0 K, with no applied field and no zero-point energy, in the DFT code, whose builds are named with the runs below. The main method is r²SCAN+rVV10, on whose forces the structures were relaxed. The periodic cell has 216 sites and two walls, and is 26 Å long. It holds one random arrangement (number 1), with the guests spread evenly over the planes, and its lattice is the single domain's, relaxed in the host's shape. The wall's energy is the mean of four walls, from two cells in which the domains have changed places, so that the alloy's local preference for either domain cancels. One wall was then put at four places, 2.9 Å apart, which climbing elastic bands join, with the wall held flat, so that all the rows of atoms in one plane reverse together. A wall that moves row by row meets lower barriers. The learned potential PET-MAD proposed starts and steps. It relaxed 6 shaken copies of each single domain, 11 of each place of the wall and several starting paths for each band, and DFT tried the lowest. A copy of a single domain in which a row had reversed wasn't counted, though in a rich alloy one can be lower. The values in r²SCAN, PBEsol, LDA and HSE06 are single points on the main method's structures, stretched as each one's lattice of the pure host is, which tend to agree better than separate relaxations would. In a rich alloy the pure host's stretch leaves the other methods under stress. The DFT code's energies are on a shifted 2×2×1 k-mesh, at a cutoff of 540 eV (510 in HSE06). Its search for lower electronic states was on for each of those points, which were closed shells, without spin.", "numerical_checks": "One arrangement in a small cell is only a sample. Along one series of AlScN the wall's energy strayed from a smooth trend by up to about 20%. Barriers hold only for the cell that is named, since in AlN eight lone defects' effects on one changed by 100% of their mean size, on average, in a cell of twice the area.", "series": ["The 180° wall on (10-10), the zigzag inversion boundary IDB*, in GaN alloyed with Sc, in arrangement 1, changing the share of its Ga that is replaced", "The 180° wall on (10-10), the zigzag inversion boundary IDB*, in GaN with about 31% of its Ga replaced, in arrangement 1, changing the guests"], "lab_check": "No measured barrier or binding energy was found, nor any directly measured wall energy, so those are unchecked. The main method met five of six marks on walls' structure and gap, which were set beforehand. At GaN's (10-10) wall one domain's Ga layers lie 7.5 pm along c from the other's N layers, against a measured 8 ± 1 (7% less), and the wall expands by 4.7 pm, against 0 ± 4, which is the miss (1.7% of the planes' spacing; Labat et al., doi:10.1021/acsnano.5b03857). That plane is lower than (11-20), as is seen. The gap there is unchanged within 0.4%, where luminescence suggests a fall of 0.55% (arXiv:1607.04036). That met its mark only barely, so small changes of a gap shouldn't be trusted. In GaN with 31% Sc, the steps between facing columns are 2% larger for the metals, and 15% smaller for N, than those imaged in a film that its authors modelled at that share (arXiv:2312.08645).", "wall_energy_mJ_per_m2": {"r²SCAN+rVV10": 219, "r²SCAN": 206, "PBEsol": 198, "LDA": 217, "HSE06": 197}, "mean_barrier_of_the_three_steps_in_both_directions_mJ_per_m2": {"r²SCAN+rVV10": 347, "r²SCAN": 344, "PBEsol": 322, "LDA": 342, "HSE06": 344}, "agreement": "The methods agree on the sign of the wall's energy, and span 10% of the largest value. The methods agree on the sign of the mean barrier to one step of the wall, and span 7% of the largest value.", "frame": "The wall lies in the xy plane, with the domain A above it and B below, and a step moves it upwards, so that B grows. From the non-polar parent, A's cations are shifted against its anions towards +x, and B's towards −x, and at a 90° wall both towards +z as well. A row is a line of atoms along x.", "steps": [{"band": 1, "cations_in_the_rows_that_reverse": {"Ga": 9, "Sc": 3}, "barrier_upwards_and_downwards_eV": {"r²SCAN+rVV10": [2.266, 2.638], "r²SCAN": [2.258, 2.62], "PBEsol": [2.122, 2.442], "LDA": [2.208, 2.556], "HSE06": [2.256, 2.609]}}, {"band": 2, "cations_in_the_rows_that_reverse": {"Ga": 8, "Sc": 4}, "barrier_upwards_and_downwards_eV": {"r²SCAN+rVV10": [2.169, 2.045], "r²SCAN": [2.17, 2.043], "PBEsol": [2.028, 1.924], "LDA": [2.103, 2.003], "HSE06": [2.166, 2.047]}}, {"band": 3, "cations_in_the_rows_that_reverse": {"Ga": 8, "Sc": 4}, "barrier_upwards_and_downwards_eV": {"r²SCAN+rVV10": [2.101, 2.099], "r²SCAN": [2.092, 2.088], "PBEsol": [1.935, 1.946], "LDA": [2.032, 2.045], "HSE06": [2.092, 2.083]}}], "in_r²SCAN+rVV10": {"lattice_Å": {"a": 3.293, "c": 5.188}, "shift_between_the_domains_as_a_share_of_the_pure_host's": 0.928, "wall's_area_in_the_cell_Å2": 102.5, "pure_host's_wall_energy_mJ_per_m2": 343, "bonds_and_charges": {"about": "An ion's neighbours are the counter-ions within 1.27 times the mean of its three shortest bonds.", "in_a_single_domain": {"Ga": {"ions_by_number_of_neighbours": {"4": 74}, "shortest_mean_longest_bond_Å": [1.913, 1.96, 2.028], "least_and_most_Bader_charge": [1.62, 1.66]}, "N": {"least_and_most_Bader_charge": [-1.83, -1.65]}, "Sc": {"ions_by_number_of_neighbours": {"4": 34}, "shortest_mean_longest_bond_Å": [2.033, 2.076, 2.15], "least_and_most_Bader_charge": [1.88, 1.92]}}, "within_2.9_Å_of_the_walls": {"Ga": {"ions_by_number_of_neighbours": {"4": 33}, "shortest_mean_longest_bond_Å": [1.901, 1.954, 2.08], "least_and_most_Bader_charge": [1.62, 1.68]}, "N": {"least_and_most_Bader_charge": [-1.82, -1.65]}, "Sc": {"ions_by_number_of_neighbours": {"4": 14, "5": 1}, "shortest_mean_longest_bond_Å": [2.026, 2.087, 2.612], "least_and_most_Bader_charge": [1.88, 1.93]}}}}, "gap_on_the_k-mesh,_which_misses_Γ,_in_a_single_domain_and_with_the_walls_eV": {"r²SCAN+rVV10": [3.53, 3.46], "HSE06": [4.33, 4.26]}, "structure_in_r²SCAN+rVV10": {"about": "The atoms within 2.9 Å of the plane where the domains were joined, in Å.", "cell": [[10.376, 0.0, 0.0], [0.0, 9.879, 0.0], [-0.01, 1.641, 25.726]], "atoms": ["Ga -0.403 6.496 -1.908", "N 2.883 6.675 -1.913", "Ga -0.390 -0.042 -1.945", "N 2.735 -0.060 -1.917", "Ga -0.390 3.362 -1.932", "N 2.895 3.177 -1.962", "Ga 4.836 6.569 -1.869", "N 8.028 6.425 -1.974", "Sc 4.842 0.011 -1.856", "N 8.037 0.079 -1.853", "Ga 4.832 3.267 -1.904", "N 8.035 3.311 -1.953", "Ga 2.156 8.207 -1.022", "N 0.099 8.187 -0.967", "Ga 2.140 1.609 -1.127", "N 0.177 1.650 -1.217", "Sc 2.341 4.927 -0.972", "N 0.219 4.925 -0.933", "Sc 7.598 8.187 -0.929", "N 5.487 8.144 -0.945", "Ga 7.502 1.711 -1.012", "N 5.533 1.740 -0.946", "Ga 7.372 4.871 -1.045", "N 5.341 4.915 -0.993", "Ga 0.304 8.175 1.028", "N 2.280 8.142 0.909", "Sc 0.097 1.639 0.879", "N 2.194 1.625 0.803", "Ga 0.360 4.988 1.034", "N 2.335 5.008 1.065", "Ga 5.553 8.237 1.015", "N 7.515 8.303 1.134", "Ga 5.634 1.670 0.978", "N 7.713 1.670 0.967", "Ga 5.484 4.893 0.962", "N 7.465 4.814 0.894", "Sc 2.879 9.885 1.825", "N -0.266 9.769 1.983", "Sc 2.848 3.230 1.890", "N -0.227 3.397 1.975", "Ga 2.970 6.610 1.870", "N -0.259 6.576 1.940", "Ga 8.147 9.908 1.952", "N 4.990 9.927 1.854", "Ga 8.177 3.325 1.902", "N 4.938 3.248 1.826", "Sc 8.052 6.502 1.933", "N 4.955 6.572 1.877"]}, "run_times": ["r²SCAN+rVV10 relaxation of the unit cell, with starts or steps proposed by the learned potential PET-MAD, and its Berry phases (4 atoms): 25 s on 8 vCPUs (AMD EPYC).", "r²SCAN+rVV10 relaxations and elastic bands of a clean wall in the DFT code, with starts or steps proposed by the learned potential PET-MAD (36 atoms): 317 s on 8 vCPUs (AMD EPYC).", "r²SCAN+rVV10 single points, with a search for lower electronic states (36 atoms): 57 s on 8 vCPUs (AMD EPYC).", "r²SCAN+rVV10 relaxations of the alloy's two single domains, in the DFT code, with starts or steps proposed by the learned potential PET-MAD (216 atoms): 316 s on 16 vCPUs (AMD EPYC).", "r²SCAN+rVV10 relaxations of the alloy with the wall at one place, in the DFT code, with starts or steps proposed by the learned potential PET-MAD, 5 runs (216 atoms): 180 to 193 s each on 16 vCPUs (AMD EPYC).", "r²SCAN+rVV10 elastic bands of one step of the wall, in the DFT code, with starts or steps proposed by the learned potential PET-MAD, 3 runs (216 atoms): 1,083 to 1,300 s each on 16 vCPUs (AMD EPYC).", "r²SCAN+rVV10 single points, with a search for lower electronic states (216 atoms): 1,648 s on 16 vCPUs (AMD EPYC).", "r²SCAN relaxation of the unit cell, with starts or steps proposed by the learned potential PET-MAD, and its Berry phases (4 atoms): 25 s on 8 vCPUs (AMD EPYC).", "r²SCAN single points, with a search for lower electronic states (216 atoms): 1,596 s on 16 vCPUs (AMD EPYC).", "PBEsol relaxation of the unit cell, with starts or steps proposed by the learned potential PET-MAD, and its Berry phases (4 atoms): 22 s on 8 vCPUs (AMD EPYC).", "PBEsol single points, with a search for lower electronic states (216 atoms): 424 s on 16 vCPUs (AMD EPYC).", "LDA relaxation of the unit cell, with starts or steps proposed by the learned potential PET-MAD, and its Berry phases (4 atoms): 28 s on 8 vCPUs (AMD EPYC).", "LDA single points, with a search for lower electronic states (216 atoms): 541 s on 16 vCPUs (AMD EPYC).", "HSE06 relaxation of the unit cell, with starts or steps proposed by the learned potential PET-MAD (4 atoms): 28 s on 8 vCPUs (AMD EPYC).", "HSE06 single points, with a search for lower electronic states (216 atoms): 267 s on one H100."]}